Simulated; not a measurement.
{"formula": "Rb2CaPaS4", "space_group": "P2/m", "property": "Bader charges", "method": {"name": "r²SCAN+rVV10, with Bader's analysis of the density", "program": "our DFT code", "known_error": "In our tests on over 100 crystals, our DFT code's and VASP's mean charges of an element differed by 0.01 e in the median, and by about 0.3 e at most, in perchlorates, where our DFT code's match a calculation with all the electrons."}, "notes": ["A Bader charge is not an oxidation state: in a salt it's usually smaller, and in an alloy it also counts how the atoms share the space.", "Our own script averages the atoms' charges, and gives any maximum of the density on a bond between two like atoms of a non-metal or metalloid to those atoms.", "The values leave out spin–orbit coupling.", "The remaining notes are on the crystal's structure and ground state.", "Few compounds of Pa have been made, so a missing competing phase is likelier than usual.", "A partly filled 5f shell has several states in r²SCAN, and a calculation can end in one that is up to 0.1 eV per atom above the lowest, with another gap and another ranking of the magnetic orders.", "r²SCAN puts the filled 5f levels of protactinium too high and the empty ones too low, so the real gap may be much wider than r²SCAN's.", "With spin–orbit coupling a gap in r²SCAN+rVV10 is usually too narrow, so it needn't be nearer the real one than the gap without.", "r²SCAN+rVV10 can choose the wrong magnetic order, or give one to a crystal that really has none."], "caution": "The crystal's structure or ground state is in some doubt; see the notes after the results.", "structure": {"cell": {"a": 7.124, "b": 4.167, "c": 7.953, "beta": 107.51}, "sites": [["Rb", "1a", 0, 0, 0], ["Rb", "1e", 0.5, 0.5, 0], ["Ca", "1f", 0, 0.5, 0.5], ["Pa", "1g", 0.5, 0, 0.5], ["S", "2m", 0.2456, 0, 0.6945], ["S", "2n", 0.2777, 0.5, 0.304]], "relaxed_in": "r²SCAN+rVV10", "starting_structure": "a calculated one from the Alexandria database"}, "values": {"mean_charges_e": {"Rb": 0.8, "Ca": 1.52, "Pa": 2.24, "S": -1.34}, "mean_basin_volumes_Å3": {"Rb": 27.8, "Ca": 13.6, "Pa": 20.6, "S": 33.8}}, "ground_state": {"method": "r²SCAN+rVV10", "program": "our DFT code", "energy_above_hull_meV_per_atom": 0, "magnetic_order": "antiferromagnetic"}, "notes_on_the_results": {"notes": ["The remaining notes are on the crystal's structure and ground state.", "The ground state's moments on protactinium are the spins alone, without the orbital moments that spin–orbit coupling brings. The real moments on protactinium, and their order, may be quite different, or they may vanish."]}, "run_times": {"this_property": ["Our DFT code, r²SCAN+rVV10 single point with Bader charges (16 atoms, 96 k-points, spin-polarised): 66 s on 16 vCPUs (Intel Xeon)."]}}